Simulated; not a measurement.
{"material": "amorphous Sb₁₇Te₈₃", "family": "selector and phase-change alloys", "design": {"base": "Te", "second": "Sb", "second_percent": 17, "third": null, "third_percent": 0, "fourth": null, "fourth_percent": 0}, "nominal_atomic_percent": {"Sb": 17.0, "Te": 83.0}, "method": "A learned potential (a NEP) made 4 melts of about 100 atoms at 1400 K. The DFT code then cooled them on r²SCAN+rVV10's own forces, from 1200 to 300 K at 14 K/ps under 0.3 GPa, at Γ, with large-core PAW datasets, a cutoff of 300 eV, a smearing of 0.15 eV, steps of 12 fs and a loose convergence of the electrons. It then relaxed the atoms and the volume at 0 K, with its usual datasets. The load was chosen to bring six trial glasses near their measured densities when a learned potential cooled them. So fast a quench leaves more disorder than a real glass has, and the composition may really crystallise or unmix. The DFT code calculated the cells in r²SCAN+rVV10 at Γ, without spin. A cell counts as relaxed if no force is over 0.15 eV/Å. A learned potential proposes how the ions follow a strain or a field, and directions in which it slides are pinned. That can leave one cell's modulus a fifth too high. The moduli are Voigt's averages, an upper bound. Neighbours are counted within 0.4 Å of the sum of their covalent radii but not across four-membered rings, and their means are over the atoms. The mean bond length averages each kind of bond's median. The formation energy is from the elements' crystals, in the same build and at the same cutoff but on their own k-meshes, with no correction. The electrons' responses are plain r²SCAN's. ε∞ and the Born charges are by perturbation theory, on a shifted 2×2×2 mesh. The spectrum is the DFT code's, of independent electrons on a 2×2×2 mesh, with the empty bands raised by HSE06's shift. Tauc's line is fitted where α is 100,000 to 400,000 per cm. The index is at 1550 nm, from that spectrum alone. The index leaves out the defects' absorption, below the Tauc gap or under 0.25 eV in r²SCAN. From that cut up to the foot of the range of Tauc's fit, or to 0.2 eV above the cut if that is higher, ε₂ is capped by a curve of Tauc's form, (1 − cut/E)², which is scaled to meet the spectrum there, so that ε₂ falls to zero with no step. That shape is a choice. The index's standard error holds the cut and the cap still. A nearly gapless cell's index can be a fifth from the others'. The gap between a cell's HSE06 levels is left out where its gap at Γ in r²SCAN+rVV10 is under 0.25 eV, as such a cell may have a lower state with spin. In plain r²SCAN the mean gap of the cells whose HSE06 gaps are given is 0.55 eV at Γ, but 0.35 eV on the spectrum's mesh, so a gap at Γ can overstate a cell's band gap.", "check_against_measurements": "None of these values has been checked against measurements.", "density_g_per_cm3": {"mean": 5.72, "standard_error": 0.017, "cells": 4}, "youngs_modulus_gpa": null, "refractive_index": {"mean": 4.771, "standard_error": 0.061, "cells": 4}, "static_dielectric_constant": {"mean": 37.674, "standard_error": 1.31, "cells": 2}, "tauc_gap_ev": {"mean": 0.707, "standard_error": 0.015, "cells": 4}, "mean_coordination": {"mean": 2.399, "standard_error": 0.043, "cells": 4}, "mean_bond_length_angstrom": {"mean": 2.857, "standard_error": 0.01, "cells": 4}, "formation_energy_ev_per_atom": {"mean": 0.071, "standard_error": 0.003, "cells": 4}, "reuss_lower_bound_on_youngs_modulus_gpa": null, "neighbours": {"Sb": {"Sb": {"number": 0.059, "median_distance_angstrom": 2.95}, "Te": {"number": 3.162, "median_distance_angstrom": 2.88}}, "Te": {"Sb": {"number": 0.646, "median_distance_angstrom": 2.88}, "Te": {"number": 1.586, "median_distance_angstrom": 2.838}}}, "spectrum": {"note": "Near and below the gap it includes the defect states that so fast a quench leaves. There one cell's transition can dominate, and so coarse a mesh can exaggerate it.", "photon_energy_ev": [0.2, 0.7, 1.2, 1.7, 2.2, 2.7, 3.2, 3.7], "epsilon_2": [0.0, 3.251, 9.838, 19.023, 22.198, 20.909, 16.935, 12.757]}, "each_cells_hse06_gap_between_levels_at_gamma_ev": [0.916, 0.353, null, 1.061], "hse06_shift_of_the_spectrum_ev": 0.285, "each_cells_refractive_index": [4.77, 4.726, 4.935, 4.65], "notes_on_the_results": {"why_null": "Values of youngs_modulus_gpa and reuss_lower_bound_on_youngs_modulus_gpa that aren't known to be sound are left out.", "remarks": ["Cell 2 gave no response to a field. Its gap in r²SCAN is under 0.25 eV, at Γ or on a 2×2×2 mesh, which is too narrow for a response to a field.", "Cell 3 gave no response to a field. Its gap in r²SCAN is under 0.25 eV, at Γ or on a 2×2×2 mesh, which is too narrow for a response to a field.", "HSE06's highest filled and lowest empty levels at Γ may be a defect's.", "HSE06's shift is how much further apart it puts the six levels on each side of the gap, on average, than r²SCAN does.", "Tauc's line is fitted to the cells' mean r²SCAN spectrum of independent electrons, raised by HSE06's shift, where α is 100,000 to 400,000 cm⁻¹.", "The cells that have a spectrum have a mean density of 5.720 g/cm³.", "These cells' mean spectrum absorbs at the index's wavelength (α is about 30,000 cm⁻¹, before any cap), so that figure is the real part.", "The index depends on the place and the shape of its cut. With a linear ramp from 0.2 eV below the cut to 0.2 eV above it, in place of the cap, it would be 4.766."]}, "run_times": ["melt and quench on a learned NEP in LAMMPS, and an anneal on PET-MAD-S 1.6, of which only 4 hot melts are used here, 6 runs (97 to 104 atoms): 855 to 1,408 s each on 4 vCPUs (AMD EPYC).", "r²SCAN+rVV10 dynamics in the DFT code, for one of a quench's four stages, 16 runs (97 to 104 atoms): 2,327 to 5,520 s each on 16 vCPUs (AMD EPYC, Intel Xeon).", "r²SCAN+rVV10 relaxation, 4 runs (97 to 104 atoms): 147 to 753 s each on 8 vCPUs (Intel Xeon).", "r²SCAN+rVV10 elastic constants in the DFT code, with the ions' moves proposed by the learned potential PET-MAD-S 1.6, 4 runs (97 to 104 atoms): 186 to 306 s each on 16 vCPUs (Intel Xeon).", "r²SCAN optical spectrum and HSE06 levels in the DFT code, 4 runs (97 to 104 atoms): 165 to 238 s each on 16 vCPUs (AMD EPYC, Intel Xeon).", "r²SCAN response to a field in the DFT code, 2 runs (97 to 104 atoms): 1,164 to 1,264 s each on 16 vCPUs (AMD EPYC, Intel Xeon).", "r²SCAN+rVV10 force constants in the DFT code, along moves proposed by the learned potential PET-MAD-S 1.6, 2 runs (97 to 104 atoms): 134 to 149 s each on 16 vCPUs (AMD EPYC, Intel Xeon)."]}